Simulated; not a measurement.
{"title": "First ligand exchange, on hydroxylated wurtzite ZnO(0001), with 5.6 bridging OH per nm²: InCl₃ monomer binds at O–H and loses Cl as HCl", "sort": "first ligand exchange", "process": "Steps of this sort occur in a precursor's half-cycle of atomic layer deposition. These molecules and this surface are one of many combinations that were calculated for comparison, and need not be a working process.", "equation": "O–H* + InCl₃ → O–InCl₂* + HCl", "notation": "A star marks what is bound to the surface. InCl₃ arrives as a monomer. Such compounds can form dimers or chains, and the energies leave out what it takes to part those.", "surface": "hydroxylated wurtzite ZnO(0001), with 5.6 bridging OH per nm²", "molecules": ["InCl₃, indium trichloride", "HCl, hydrogen chloride"], "series": [{"series": "on several surfaces: InCl₃ monomer binds at X–H and loses Cl as HCl", "what_changes": "the surface", "here": "hydroxylated wurtzite ZnO(0001), with 5.6 bridging OH per nm²"}, {"series": "on hydroxylated wurtzite ZnO(0001), with 5.6 bridging OH per nm²: MCl₃ binds at O–H and loses Cl as HCl", "what_changes": "the central atom M", "here": "In (monomer)"}, {"series": "on hydroxylated wurtzite ZnO(0001), with 5.6 bridging OH per nm²: InL₃ binds at O–H and loses L as HL", "what_changes": "the ligand L", "here": "Cl (monomer)"}], "method": {"slab": "The slab was cut from the bulk crystal, with 4 bilayers, of which the lowest 2 are held. It has one OH for every two top Zn, at places that were sought with the learned potential PET-MAD and ranked in r²SCAN+rVV10. Its back has H on half of the O, which fills its bands. The cell has r²SCAN+rVV10's own lattice constants. The slab is undoped, so the field of the crystal's spontaneous polarisation isn't screened by carriers. For this record DFT relaxed all but the 54 held atoms of the slab's 114 (Zn₄₈H₁₂O₅₄), in a periodic cell of 11.17 by 11.17 Å at 120° (1.08 nm²) that is 27.5 Å high. Any DFT that went into making the slab beforehand, as for its lattice constants, was done in our DFT code, another plane-wave PAW code.", "dft": "Plane-wave PAW DFT in VASP 6.6.1, with a cutoff of 500 eV, the Γ point alone, Gaussian smearing of 0.01 eV and a dipole correction. Each gas is one molecule in a box, at the same cutoff. The PAW datasets are VASP's Cl_h, H_GW, In_d, O_GW_new and Zn_GW, whose projectors are applied in real space on slabs. Structures were converged on r²SCAN+rVV10's own forces, to 0.03 eV/Å unless a doubt says otherwise, by our optimiser, in which a learned potential only chooses the next point. Each energy is then a single point from a fresh start, with its total moment held at a whole number. Where a closed shell on a slab had orbitals that polarise easily, or a narrow gap, a start with opposed moments was tried too, and a triplet if that won, if the gap was narrow or, in r²SCAN+rVV10, if one atom had filled and empty levels close together. A molecule with a small gap was tried at other total moments. Other methods began from r²SCAN+rVV10's moments, and on a slab kept an open shell's total. The lowest state is given, and that search can miss a lower one. The values in HSE06-D3(BJ), rev-vdW-DF2 and RPBE are such single points on r²SCAN+rVV10's structures, and not those methods' own minima or saddles. RPBE has no dispersion term, so can put a state that dispersion binds, as it does a large adsorbed molecule, far too high. Short launches in RPBE start each run, seed its spins, and print the charges of r²SCAN+rVV10's orbitals, which they then hold still. Their energies and forces, of which VASP can warn, aren't used.", "search": "Paths were searched with the potential PET-MAD (PET-MAD-S 1.6, learned from r²SCAN without spin), with D3(BJ) added. From 16 choices of reacting atoms it relaxed 233 poses with the bonds half made, tried to climb from 37 of them to saddles, and drove the bonds from 20 other starts, and found 22 paths, repeats included. The choices were of these sorts: at an OH bonded to three Zn, with that group's own hydrogen; at an OH bonded to three Zn, with the proton of a neighbour, an OH bonded to three Zn; at an O atom bonded to four Zn, with the proton of a neighbour, an OH bonded to three Zn; at an OH bonded to three Zn, with that group's own hydrogen, from a start that also touches an O atom bonded to four Zn; at an OH bonded to three Zn, with that group's own hydrogen, from a start that also touches an OH bonded to three Zn. A second learned potential made 144 further searches for saddles and relaxed 200 poses of the adsorbed gas. The path that is given began as the second potential's proposal. 4 of the lowest paths were then tried in DFT. The record gives one that runs downhill from the gas if there is one, and otherwise the lowest, preferring those without side reactions. Each saddle has a negative curvature in DFT, and was followed down on both sides. A lower path, or another reaction altogether, may exist. Any barrier between the gas and the path's start wasn't searched for in DFT.", "zero_point_terms": "They are harmonic, from the vibrations of 13 atoms at and around the reacting bonds, with all the others held. Each is for r²SCAN+rVV10's own states, and needn't suit a method whose value is between others. DFT's are from central differences of 0.03 Å, which soften the turning of an X–H, so that a free H₂'s or HF's reads up to about 200i cm⁻¹. "}, "known_errors": ["This sort of step missed our check against measurements. Against 4 measured apparent activation energies, of silanes with silica's OH and of water with Al–CH₃, with zero-point terms added, r²SCAN+rVV10 was off by 0.27 eV on average (31% of their mean size), and too low in 2. On the same structures the error was 0.26 eV (30%) in HSE06-D3(BJ), 0.28 eV (33%) in rev-vdW-DF2, 0.48 eV (56%) in RPBE. Of 5 differences over 0.3 eV between those cases, r²SCAN+rVV10 had the right sign in 3, and was off by 0.45 eV (55%) on average. One reference was measured in supercritical CO₂, and one is our slope through two measured rates. No barrier of a metal precursor, or on a nitride, was checked. As a rough test of energies, one molecule's ligand exchanges in r²SCAN+rVV10 released this share of a whole cycle's measured heat, which includes the film's condensation: 72% for Al₂O₃. These checks, and any counts of repeated searches, are from calculations in our DFT code, another code. On our DFT code's structures for 81 cases, VASP's barriers and energies differed from that code's by a mean 0.016 eV in r²SCAN+rVV10 (1.4% of their mean size), by 0.009 eV or less in HSE06-D3(BJ) and RPBE (under 1%), and by 0.031 eV in rev-vdW-DF2 (3%). In the 38 quickest of 64 cases that were repeated whole, r²SCAN+rVV10's values differed by a median 0.013 eV (1%). But three of those searches ended with another path or site, and had values up to fourfold, or 1.5 eV, apart.", "In 97 random steps of this kind, searched with one potential, a second search with twice the tries found a path more than 0.1 eV lower, or one with no barrier, in 16, where barriers averaged 0.9 eV. Three slower ones hadn't ended, and neither search can find a mechanism that wasn't among its routes.", "In our DFT code, a finer k-mesh moved barriers and reaction energies by under 0.01 eV on average (under 1%), and by 0.17 eV at most.", "Energies are electronic ones, extrapolated to no smearing, with no zero-point, thermal or entropy terms and no spin–orbit coupling. They hold for this slab and coverage, and the slab's size wasn't varied for this case."], "doubts": ["Some of these results are doubtful; see the notes after them."], "reacting_bonds": {"site_and_mechanism": "at an OH bonded to three Zn, with that group's own hydrogen, from a start that also touches an OH bonded to three Zn", "bonds_to_form": ["H109–Cl117", "In115–O103"], "bonds_to_break": ["O103–H109"], "pairs_that_the_search_drew_together": ["In115–O106"], "bonds_free_to_break_or_stay": ["In115–Cl117"]}, "outcome": "Two saddles were found on the path. The path's largest rise is from intermediate 2 to the products apart.", "values": [{"quantity": "barrier", "definition": "The energy of saddle 2 less that of intermediate 2. It's the path's largest rise from a minimum to a later saddle.", "eV": {"r²SCAN+rVV10": 2.3, "HSE06-D3(BJ)": 2.44, "rev-vdW-DF2": 2.16, "RPBE": 2.08}, "agreement": "The slab's 3 methods with dispersion span 0.28 eV, or 12% of r²SCAN+rVV10's value.", "zero_point_term_to_add_eV": {"r²SCAN+rVV10": -0.16}}, {"quantity": "saddle's energy from the gas", "definition": "The energy of saddle 2 less that of the reactants apart. It's negative where the saddle lies below the gas's level.", "eV": {"r²SCAN+rVV10": -1.47, "HSE06-D3(BJ)": -1.51, "rev-vdW-DF2": -1.17, "RPBE": -0.1}, "agreement": "The slab's 3 methods with dispersion agree on the sign, and span 0.34 eV, or 23% of r²SCAN+rVV10's value. RPBE, without dispersion, has the same sign as r²SCAN+rVV10.", "zero_point_term_to_add_eV": {"r²SCAN+rVV10": -0.07}}, {"quantity": "reverse barrier, out of an earlier well", "definition": "The energy of saddle 1 less that of intermediate 2. It's the largest such rise on the way back from the path's end. Intermediate 2 comes before the step's own change is complete, and from the path's end back to it the largest rise is only 0.07 eV in r²SCAN+rVV10.", "eV": {"r²SCAN+rVV10": 1.09, "HSE06-D3(BJ)": 1.18, "rev-vdW-DF2": 1.02, "RPBE": 0.99}, "agreement": "The slab's 3 methods with dispersion span 0.16 eV, or 15% of r²SCAN+rVV10's value.", "zero_point_term_to_add_eV": {"r²SCAN+rVV10": -0.02}}, {"quantity": "largest rise", "definition": "Each method's own largest rise from one state to a later one, between the reactants and the products, among the states that it calculated. In r²SCAN+rVV10 it's from intermediate 2 to the products apart.", "eV": {"r²SCAN+rVV10": 2.76, "HSE06-D3(BJ)": 2.85, "rev-vdW-DF2": 2.49, "RPBE": 2.08}, "agreement": "The slab's 3 methods with dispersion span 0.36 eV, or 13% of r²SCAN+rVV10's value.", "zero_point_term_to_add_eV": {"r²SCAN+rVV10": -0.18}}, {"quantity": "adsorption energy", "definition": "The energy of the path's start less that of the reactants apart. It's negative where the gas binds. The value includes a change of the surface's own, in which Zn102–O106 parted. Only places near the reacting sites were searched.", "eV": {"r²SCAN+rVV10": -2.97, "HSE06-D3(BJ)": -3.15, "rev-vdW-DF2": -2.63, "RPBE": -1.72}, "agreement": "The slab's 3 methods with dispersion agree on the sign, and span 0.52 eV, or 18% of r²SCAN+rVV10's value. RPBE, without dispersion, has the same sign as r²SCAN+rVV10.", "zero_point_term_to_add_eV": {"r²SCAN+rVV10": 0.06}}, {"quantity": "reaction energy", "definition": "The energy of the products apart less that of the reactants apart. It's negative where the step releases energy. The surface after was relaxed from this path's end, and may not be in its lowest form.", "eV": {"r²SCAN+rVV10": -1.01, "HSE06-D3(BJ)": -1.1, "rev-vdW-DF2": -0.83, "RPBE": -0.24}, "agreement": "The slab's 3 methods with dispersion agree on the sign, and span 0.27 eV, or 27% of r²SCAN+rVV10's value. RPBE, without dispersion, has the same sign as r²SCAN+rVV10.", "zero_point_term_to_add_eV": {"r²SCAN+rVV10": -0.1}}, {"quantity": "reaction energy before anything leaves", "definition": "The energy of the path's end less that of the reactants apart.", "eV": {"r²SCAN+rVV10": -1.53, "HSE06-D3(BJ)": -1.58, "rev-vdW-DF2": -1.27, "RPBE": -0.23}, "agreement": "The slab's 3 methods with dispersion agree on the sign, and span 0.31 eV, or 20% of r²SCAN+rVV10's value. RPBE, without dispersion, has the same sign as r²SCAN+rVV10.", "zero_point_term_to_add_eV": {"r²SCAN+rVV10": -0.04}}, {"quantity": "desorption energy of what leaves", "definition": "The energy of the products apart less that of the path's end. It includes the surface's relaxation afterwards, and no barrier to it was searched for.", "eV": {"r²SCAN+rVV10": 0.52, "HSE06-D3(BJ)": 0.48, "rev-vdW-DF2": 0.43, "RPBE": -0.01}, "agreement": "The slab's 3 methods with dispersion agree on the sign, and span 0.09 eV, or 17% of r²SCAN+rVV10's value.", "zero_point_term_to_add_eV": {"r²SCAN+rVV10": -0.05}}], "rate_constants": {"about": "log₁₀ of rates in s⁻¹ over one saddle at one site, by harmonic transition-state theory. Each takes its method's energies, and r²SCAN+rVV10's quantum vibrations of the atoms that the zero-point terms cover, with those under 50 cm⁻¹ raised to that. The spread is that of the methods with dispersion. It isn't the whole error, since tunnelling, other paths, anharmonic motion and the other atoms' entropy are left out. None is given where a barrier is too low for the theory, or from a molecule that the method binds by under 3kT. They haven't been checked against measurements, and aren't rates of growth or etching.", "tables": [{"of": "From intermediate 2 over saddle 2. The products lie above this saddle, so the whole step can be far slower.", "rates": [{"celsius": 100, "log10_per_second": {"r²SCAN+rVV10": -14.9, "HSE06-D3(BJ)": -16.8, "rev-vdW-DF2": -12.9, "RPBE": -11.9}, "spread_in_decades": 3.9}, {"celsius": 200, "log10_per_second": {"r²SCAN+rVV10": -8.6, "HSE06-D3(BJ)": -10.0, "rev-vdW-DF2": -7.0, "RPBE": -6.2}, "spread_in_decades": 3.0}, {"celsius": 300, "log10_per_second": {"r²SCAN+rVV10": -4.4, "HSE06-D3(BJ)": -5.6, "rev-vdW-DF2": -3.1, "RPBE": -2.4}, "spread_in_decades": 2.5}, {"celsius": 400, "log10_per_second": {"r²SCAN+rVV10": -1.5, "HSE06-D3(BJ)": -2.5, "rev-vdW-DF2": -0.4, "RPBE": 0.2}, "spread_in_decades": 2.1}]}, {"of": "Backwards from intermediate 2 over saddle 1.", "rates": [{"celsius": 100, "log10_per_second": {"r²SCAN+rVV10": -2.0, "HSE06-D3(BJ)": -3.3, "rev-vdW-DF2": -1.1, "RPBE": -0.7}, "spread_in_decades": 2.2}, {"celsius": 200, "log10_per_second": {"r²SCAN+rVV10": 1.1, "HSE06-D3(BJ)": 0.1, "rev-vdW-DF2": 1.8, "RPBE": 2.1}, "spread_in_decades": 1.7}, {"celsius": 300, "log10_per_second": {"r²SCAN+rVV10": 3.1, "HSE06-D3(BJ)": 2.3, "rev-vdW-DF2": 3.7, "RPBE": 3.9}, "spread_in_decades": 1.4}, {"celsius": 400, "log10_per_second": {"r²SCAN+rVV10": 4.5, "HSE06-D3(BJ)": 3.8, "rev-vdW-DF2": 5.0, "RPBE": 5.2}, "spread_in_decades": 1.2}]}]}, "notes": ["Where two minima follow each other on the path, the saddle between them wasn't located. They can differ in conformation or in bonding.", "A separate search over sites and conformers found no product of this equation alone that lies more than 0.05 eV below this path's.", "HSE06-D3(BJ)'s exact exchange is on VASP's coarser grid (PRECFOCK = Fast). "], "states": {"about": "All of these are r²SCAN+rVV10's, unless a key names another method. An atom's number is its place in the cell, and a bonded neighbour is any atom within about 1.3 times the sum of the covalent radii, which at a saddle can be a mere contact. Energies count from the surface before the step, with any arriving gas far away. An imaginary wavenumber is from DFT's curvature along a direction that the optimiser's model gave, so its size is roughly a lower limit. Stiff vibrations are the harmonic ones above 1300 cm⁻¹, of the atoms around the reacting bonds alone. A slab's gap and edges are those of the whole thin slab at its k-points, surface states and underside included, so they aren't the material's own. Where a molecule has no bound empty level, its LUMO is a state of its box. The dipole is the whole cell's, and is positive where its positive end is on top. Bader's charges are from VASP's smooth valence density, in basins that critic2 found, and in tests lay up to 0.23 e from those of our DFT code (about 6% of Si's, and 10% of H's). ", "in_order": [{"state": "the surface before the step", "is": "a minimum", "lengths_Å": {"O103–H109": 0.96}, "stiff_vibrations_per_cm": [3816, 3816], "bonded_neighbours_Å": {"O103": "H109 0.96, Zn97 2.10, Zn92 2.20, Zn95 2.20", "O106": "H112 0.96, Zn102 2.10, Zn92 2.20, Zn94 2.21", "H109": "O103 0.96"}, "bader_charges_e": {"O103": -1.3, "O106": -1.3, "H109": 0.6}, "gap_eV": {"r²SCAN+rVV10": 1.53, "HSE06-D3(BJ)": 2.82}, "band_edges_from_the_vacuum_eV": {"r²SCAN+rVV10": {"highest_filled": -4.21, "lowest_empty": -2.68}, "HSE06-D3(BJ)": {"highest_filled": -4.97, "lowest_empty": -2.15}}, "dipole_e_Å": 0.35}, {"state": "the arriving gas", "is": "a molecule of InCl₃", "lengths_Å": {"In115–Cl117": 2.3}, "bonded_neighbours_Å": {"In115": "Cl116 2.30, Cl117 2.30, Cl118 2.30", "Cl117": "In115 2.30"}, "bader_charges_e": {"In115": 1.59, "Cl117": -0.53}, "homo_lumo_gap_eV": {"r²SCAN+rVV10": 4.8, "HSE06-D3(BJ)": 5.73}}, {"state": "the path's start", "is": "a minimum", "energy_eV": -2.97, "lengths_Å": {"H109–Cl117": 3.58, "In115–O103": 2.04, "O103–H109": 0.99, "In115–O106": 5.0, "In115–Cl117": 2.33}, "stiff_vibrations_per_cm": [3212, 3801], "bonded_neighbours_Å": {"O103": "H109 0.99, Zn97 1.99, In115 2.04", "O106": "H112 0.96, Zn92 2.04, Zn98 2.18, Zn101 2.21", "H109": "O103 0.99", "In115": "O103 2.04, Cl117 2.33, Cl116 2.36, Cl118 2.47", "Cl117": "In115 2.33"}, "bader_charges_e": {"O103": -1.32, "O106": -1.3, "H109": 0.68, "In115": 1.71, "Cl117": -0.59, "sum over the atoms from the gas": -0.14}, "gap_eV": {"r²SCAN+rVV10": 1.59, "HSE06-D3(BJ)": 2.89}, "dipole_e_Å": -0.76, "other_bonds_since_the_reactants": "Zn98–O106, Zn101–O106 and Zn102–Cl118 formed, and Zn92–O103, Zn93–O107, Zn94–O106, Zn95–O103 and Zn102–O106 parted"}, {"state": "saddle 1", "is": "a saddle", "energy_eV": -2.68, "lengths_Å": {"H109–Cl117": 3.07, "In115–O103": 2.05, "O103–H109": 1.0, "In115–O106": 3.28, "In115–Cl117": 2.45}, "angles_deg": {"O103–H109–Cl117": 98, "In115–Cl117–H109": 53, "H109–O103–In115": 107, "Cl117–In115–O103": 96}, "stiff_vibrations_per_cm": [3105, 3745], "bonded_neighbours_Å": {"O103": "H109 1.00, Zn97 2.01, In115 2.05", "O106": "H112 0.96, Zn92 2.01, Zn98 2.08", "H109": "O103 1.00", "In115": "O103 2.05, Cl116 2.32, Cl117 2.45, Cl118 2.48", "Cl117": "In115 2.45"}, "bader_charges_e": {"O103": -1.29, "O106": -1.28, "H109": 0.67, "In115": 1.7, "Cl117": -0.63}, "gap_eV": {"r²SCAN+rVV10": 1.6, "HSE06-D3(BJ)": 2.89}, "dipole_e_Å": -0.82, "other_bonds_since_the_reactants": "Zn98–O106 and Zn102–Cl118 formed, and Zn92–O103, Zn93–O107, Zn94–O106, Zn95–O103 and Zn102–O106 parted"}, {"state": "intermediate 1", "is": "a minimum", "energy_eV": -3.57, "lengths_Å": {"H109–Cl117": 3.04, "In115–O103": 2.05, "O103–H109": 1.0, "In115–O106": 2.09, "In115–Cl117": 2.9}, "other_bonds_since_the_reactants": "Zn95–Cl117 and Zn102–Cl118 formed, and Zn92–O103, Zn93–O107, Zn94–O106, Zn95–O103 and Zn102–O106 parted"}, {"state": "intermediate 2", "is": "a minimum", "energy_eV": -3.77, "lengths_Å": {"H109–Cl117": 3.92, "In115–O103": 2.04, "O103–H109": 1.0, "In115–O106": 2.07, "In115–Cl117": 4.38}, "stiff_vibrations_per_cm": [3106, 3567], "bonded_neighbours_Å": {"O103": "H109 1.00, Zn97 2.01, In115 2.04", "O106": "H112 0.97, Zn92 2.02, In115 2.07", "H109": "O103 1.00", "In115": "O103 2.04, O106 2.07, Cl116 2.32, Cl118 2.45", "Cl117": "Zn95 2.49, Zn101 2.61"}, "bader_charges_e": {"O103": -1.31, "O106": -1.29, "H109": 0.68, "In115": 1.77, "Cl117": -0.7}, "gap_eV": {"r²SCAN+rVV10": 1.61, "HSE06-D3(BJ)": 2.92}, "dipole_e_Å": -0.8, "other_bonds_since_the_reactants": "Zn95–Cl117, Zn101–Cl117 and Zn102–Cl118 formed, and Zn92–O103, Zn93–O107, Zn94–O106, Zn95–O103 and Zn102–O106 parted"}, {"state": "saddle 2", "is": "a saddle", "energy_eV": -1.47, "lengths_Å": {"H109–Cl117": 1.29, "In115–O103": 1.99, "O103–H109": 2.62, "In115–O106": 2.1, "In115–Cl117": 3.94}, "angles_deg": {"O103–H109–Cl117": 123, "In115–Cl117–H109": 34, "H109–O103–In115": 79, "Cl117–In115–O103": 63}, "imaginary_wavenumber_per_cm": 227, "stiff_vibrations_per_cm": [2803, 3785], "bonded_neighbours_Å": {"O103": "Zn97 1.98, Zn95 2.18, In115 1.99", "O106": "H112 0.96, Zn92 2.04, In115 2.10", "H109": "Cl117 1.29", "In115": "O103 1.99, O106 2.10, Cl116 2.35, Cl118 2.46", "Cl117": "H109 1.29"}, "bader_charges_e": {"O103": -1.23, "O106": -1.27, "H109": 0.34, "In115": 1.71, "Cl117": -0.35}, "gap_eV": {"r²SCAN+rVV10": 1.58, "HSE06-D3(BJ)": 2.89}, "dipole_e_Å": -0.59, "other_bonds_since_the_reactants": "Zn102–Cl118 formed, and Zn92–O103, Zn94–O106 and Zn102–O106 parted"}, {"state": "the path's end", "is": "a minimum", "energy_eV": -1.53, "lengths_Å": {"H109–Cl117": 1.32, "In115–O103": 1.98, "O103–H109": 3.41, "In115–O106": 2.1, "In115–Cl117": 3.7}, "stiff_vibrations_per_cm": [2442, 3749], "bonded_neighbours_Å": {"O103": "Zn97 1.96, Zn95 2.16, In115 1.98", "O106": "H112 0.97, Zn92 2.04, In115 2.10", "H109": "Cl117 1.32", "In115": "O103 1.98, O106 2.10, Cl116 2.38, Cl118 2.46", "Cl117": "H109 1.32"}, "bader_charges_e": {"O103": -1.22, "O106": -1.27, "H109": 0.36, "In115": 1.72, "Cl117": -0.41}, "gap_eV": {"r²SCAN+rVV10": 1.58, "HSE06-D3(BJ)": 2.88}, "dipole_e_Å": -0.53, "other_bonds_since_the_reactants": "Zn102–Cl118 formed, and Zn92–O103, Zn94–O106 and Zn102–O106 parted"}, {"state": "the surface after the step", "is": "a minimum", "lengths_Å": {"In115–O103": 1.98, "In115–O106": 2.1}, "stiff_vibrations_per_cm": [3803], "bonded_neighbours_Å": {"O103": "Zn97 1.97, Zn95 2.17, In115 1.98", "O106": "H112 0.96, Zn92 2.03, In115 2.10", "In115": "O103 1.98, O106 2.10, Cl116 2.33, Cl118 2.50"}, "bader_charges_e": {"O103": -1.23, "O106": -1.28, "In115": 1.72}, "gap_eV": {"r²SCAN+rVV10": 1.57, "HSE06-D3(BJ)": 2.87}, "band_edges_from_the_vacuum_eV": {"r²SCAN+rVV10": {"highest_filled": -5.86, "lowest_empty": -4.29}, "HSE06-D3(BJ)": {"highest_filled": -6.67, "lowest_empty": -3.8}}, "dipole_e_Å": -0.63, "other_bonds_since_the_reactants": "Zn102–Cl118 formed, and Zn92–O103, Zn94–O106 and Zn102–O106 parted"}, {"state": "the leaving gas", "is": "a molecule of HCl", "lengths_Å": {"H109–Cl117": 1.28}, "stiff_vibrations_per_cm": [2971], "bonded_neighbours_Å": {"H109": "Cl117 1.28", "Cl117": "H109 1.28"}, "bader_charges_e": {"H109": 0.29, "Cl117": -0.29}, "homo_lumo_gap_eV": {"r²SCAN+rVV10": 7.8, "HSE06-D3(BJ)": 8.31}}]}, "structures": {"about": "Positions in Å of the reacting groups and the atoms that hold them, with the vacuum along +z. The slab is periodic in its plane, so two bonded atoms may be printed a cell apart. The minima and saddles are r²SCAN+rVV10's.", "the path's start": "Zn92 1.04 8.01 15.45; Zn95 0.74 11.40 15.41; Zn97 -1.96 9.62 15.28; Zn98 3.65 6.47 15.60; Zn101 3.65 9.54 15.58; Zn102 -1.90 6.47 15.25; O103 -1.86 9.91 17.25; O106 2.60 7.99 16.75; H109 -1.31 10.73 17.38; H112 2.50 8.01 17.71; In115 -1.95 8.52 18.74; Cl116 -4.18 8.34 19.47; Cl117 -0.16 8.85 20.20; Cl118 -1.56 6.34 17.65", "saddle 1": "Zn92 1.07 7.93 15.41; Zn95 0.75 11.36 15.55; Zn97 -1.94 9.63 15.35; Zn98 3.60 6.46 15.62; Zn101 3.69 9.66 15.38; Zn102 -1.87 6.51 15.27; O103 -1.62 9.89 17.32; O106 2.31 7.46 16.92; H109 -1.29 10.83 17.34; H112 2.68 8.17 17.46; In115 -0.28 8.79 18.43; Cl116 -0.46 8.51 20.72; Cl117 1.63 10.29 18.08; Cl118 -1.02 6.56 17.61", "saddle 2": "Zn92 0.93 7.99 15.40; Zn95 0.63 11.28 15.68; Zn97 -1.86 9.72 15.42; Zn98 3.72 6.40 15.32; Zn101 3.71 9.73 15.35; Zn102 -2.03 6.51 15.28; O103 -0.68 10.10 16.96; O106 1.05 7.49 17.37; H109 1.25 10.86 18.56; H112 1.89 7.71 17.79; In115 -0.55 8.55 18.20; Cl116 -0.10 9.05 20.45; Cl117 2.46 11.08 18.16; Cl118 -2.27 6.84 17.74", "the path's end": "Zn92 0.94 8.00 15.38; Zn95 0.61 11.29 15.69; Zn97 -1.88 9.71 15.41; Zn98 3.71 6.40 15.34; Zn101 3.71 9.73 15.35; Zn102 -2.01 6.51 15.29; O103 -0.73 10.13 16.94; O106 1.28 7.66 17.37; H109 1.67 10.36 19.34; H112 2.07 8.12 17.66; In115 -0.41 8.61 18.17; Cl116 0.18 9.16 20.41; Cl117 2.52 10.85 18.46; Cl118 -2.00 6.78 17.78"}, "notes_on_the_results": {"doubts": ["At saddle 2 none of the step's own bonds is clearly forming or breaking: each is either well beyond a bond's length or little changed by the unstable mode, in which H109 moves most. So it's either a very loose saddle or that of another motion on the way, such as a group's turning. Values that rest on it are this path's, and a better path may lie lower.", "The barrier counts from a well 0.81 eV below the whole adsorbed gas, in which a ligand has passed to the surface (Zn95–Cl117 and Zn101–Cl117 formed). It isn't that of a direct exchange."]}, "run_times": ["search for the step's paths with the learned potential PET-MAD and D3(BJ) (118 atoms): 5,330 s on 16 vCPUs (AMD EPYC).", "first guesses at the step's saddles with the learned potential PET-MAD and D3(BJ) (118 atoms): 371 s on 16 vCPUs (AMD EPYC).", "searches for saddles and their ends with a learned potential, and not DFT, 3 runs (118 atoms): 17 to 398 s each on one shared H100.", "turning groups about their bonds, with no energies: 4 s on 4 vCPUs (AMD EPYC).", "relaxations with a learned potential, and not DFT, 2 runs (116 to 118 atoms): 30 to 49 s each on one shared H100.", "checks of the proposed structures with the learned potential PET-MAD and D3(BJ), 2 runs (118 atoms): 27 to 261 s each on 8 vCPUs (AMD EPYC, Intel Xeon).", "r²SCAN+rVV10 relaxation in VASP, with the learned potential PET-MAD choosing the steps, 11 runs (114 to 118 atoms): 755 to 2,125 s each on 32 vCPUs (AMD EPYC, Intel Xeon).", "r²SCAN+rVV10 single point in VASP, after a rough start in RPBE, 17 runs (114 to 118 atoms): 518 to 1,456 s each on 32 vCPUs (AMD EPYC, Intel Xeon).", "r²SCAN+rVV10 relaxation of a molecule in VASP, with the learned potential PET-MAD choosing the steps, 2 runs (2 to 4 atoms): 27 to 84 s each on 8 vCPUs (AMD EPYC).", "r²SCAN+rVV10 single point of a molecule in VASP, after a rough start in RPBE, 2 runs (2 to 4 atoms): 67 to 98 s each on 8 vCPUs (AMD EPYC).", "r²SCAN+rVV10 search for saddles and their ends in VASP, with the learned potential PET-MAD choosing the steps, 3 runs (118 atoms): 13,758 to 31,213 s each on 32 vCPUs (AMD EPYC).", "search for the lowest product with the learned potential PET-MAD and D3(BJ) (118 atoms): 355 s on 16 vCPUs (AMD EPYC).", "relaxations with the learned potential PET-MAD and D3(BJ) (116 atoms): 59 s on 16 vCPUs (AMD EPYC).", "rev-vdW-DF2 single point of a molecule in VASP, after a rough start in RPBE, 2 runs (2 to 4 atoms): 25 to 57 s each on 8 vCPUs (AMD EPYC).", "RPBE single point of a molecule in VASP, after a rough start in RPBE, 2 runs (2 to 4 atoms): 14 to 34 s each on 8 vCPUs (AMD EPYC).", "HSE06-D3(BJ) single point of a molecule in VASP, after a rough start in RPBE, 2 runs (2 to 4 atoms): 19 to 52 s each on 8 vCPUs (AMD EPYC).", "rev-vdW-DF2 single point in VASP, after a rough start in RPBE, 7 runs (114 to 118 atoms): 580 to 1,186 s each on 16 vCPUs (AMD EPYC, Intel Xeon).", "RPBE single point in VASP, after a rough start in RPBE, 7 runs (114 to 118 atoms): 401 to 734 s each on 16 vCPUs (AMD EPYC, Intel Xeon).", "HSE06-D3(BJ) single point in VASP, after a rough start in RPBE, 7 runs (114 to 118 atoms): 1,091 to 1,379 s each on 32 vCPUs (AMD EPYC, Intel Xeon).", "r²SCAN+rVV10 force constants by finite differences in VASP, 7 runs (114 to 118 atoms): 11,671 to 33,721 s each on 32 vCPUs (AMD EPYC, Intel Xeon).", "r²SCAN+rVV10 force constants by finite differences in VASP, 2 runs (2 to 4 atoms): 401 to 972 s each on 8 vCPUs (AMD EPYC)."]}